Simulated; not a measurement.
{"formula": "Sr2Zn4In3Sn", "space_group": "P-4m2", "property": "Mössbauer parameters", "of": {"nucleus": "119Sn"}, "method": {"name": "r²SCAN", "program": "dft", "known_error": "In our tests its isomer shifts missed 27 measured ones by 0.12 mm/s on average, and its splittings were typically a quarter off, and too large for tin(II)."}, "notes": ["The parameters are for atoms at rest. Velocities are for the γ ray of 23.87 keV. The splitting has the sign of eQVzz, for the excited level's tabulated quadrupole moment Q of −132 mb (Stone, IAEA, INDC(NDS)-0833, 2021).", "The isomer shift is against CaSnO₃ or SnO₂, from the density at the nucleus by a straight line that is fitted to the measured shifts of 27 sites. How well it ranks similar crystals hasn't been tested.", "Spin–orbit coupling is left out, which can move the gradients at and beside In and Sn. In our tests it moved some heavy elements' by next to nothing, and Bi's in Bi₂Se₃ by over half."], "structure": {"cell": {"a": 4.575, "c": 11.481}, "sites": [["Sr", "2g", 0, 0.5, 0.2449], ["Zn", "1a", 0, 0, 0], ["Zn", "1b", 0.5, 0.5, 0], ["Zn", "2g", 0, 0.5, 0.6409], ["In", "1c", 0.5, 0.5, 0.5], ["In", "2g", 0, 0.5, 0.8706], ["Sn", "1d", 0, 0, 0.5]], "relaxed_in": "r²SCAN", "starting_structure": "a calculated one from the Alexandria database"}, "values": {"sites": {"Sn": {"isomer_shift_mm_per_s": 2.13, "quadrupole_splitting_mm_per_s": 1.04, "Vzz_1e21_V_per_m2": -12.6, "asymmetry": 0, "Vzz_axis": "along c"}}}, "ground_state": {"method": "r²SCAN", "program": "dft", "energy_above_hull_meV_per_atom": 56, "magnetic_order": "none"}, "notes_on_the_results": {"notes": ["By Löwdin's projections, Sn's valence shell holds 1.50 s and 3.10 p electrons, of which the p orbital along the axis of Vzz holds 1.20 electrons, and the two across it 0.95 each on average. These counts move charge from anions to cations, so they compare only between sites with like neighbours, and to about 0.03 electron. In our tests such counts followed large changes of a gradient, but not always those of about 10%. In a few test crystals an s electron was worth about +3.6 mm/s of shift, and a p electron −0.4."]}, "run_times": {"this_property": ["r²SCAN single point with electric field gradients (10 atoms, 1,620 k-points): 25 s on 16 vCPUs (AMD EPYC).", "r²SCAN single point with electric field gradients (10 atoms, 768 k-points): 55 s on 4 vCPUs (AMD EPYC).", "r²SCAN single point (10 atoms, 384 k-points): 43 s on 4 vCPUs (AMD EPYC).", "Together these used 13 vCPU-minutes."]}}